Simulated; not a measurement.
{"formula": "RhRuTe6", "space_group": "P-1", "property": "electric field gradients and quadrupole couplings", "method": {"name": "r²SCAN+rVV10", "program": "dft", "known_error": "In our tests on 74 crystals, 83 quadrupole couplings of various elements lay typically 10% from the measured ones, and within 25% four times in five, though small ones can be far off."}, "notes": ["The gradients are for atoms at rest. Vzz is the tensor's principal value of largest size. A coupling is the size of eQVzz/h, for the isotope's tabulated quadrupole moment Q (Stone, IAEA, INDC(NDS)-0833, 2021). A site's number counts its element's sites in the structure's order.", "Spin–orbit coupling is left out, which can move the gradients at and beside Te. In our tests it moved some heavy elements' by next to nothing, and Bi's in Bi₂Se₃ by over half."], "caution": "Some of these results are doubtful; see the notes after them.", "structure": {"cell": {"a": 6.462, "b": 6.536, "c": 6.567, "alpha": 118.4, "beta": 119.27, "gamma": 91.1}, "sites": [["Rh", "1a", 0, 0, 0], ["Ru", "1e", 0.5, 0.5, 0], ["Te", "2i", 0.0613, 0.564, 0.8467], ["Te", "2i", 0.2304, 0.0762, 0.5049], ["Te", "2i", 0.4515, 0.2234, 0.1733]], "relaxed_in": "r²SCAN+rVV10", "starting_structure": "a calculated one from the Alexandria database"}, "values": {"sites": {"Rh": {"Vzz_1e21_V_per_m2": 1.21, "asymmetry": 0.99}, "Ru": {"Vzz_1e21_V_per_m2": -2.48, "asymmetry": 0.72, "Vzz_axis": "at 33° to its shortest bond (to Te)", "isotope": "101Ru", "quadrupole_coupling_size_MHz": 27.6, "highest_NQR_line_MHz": 7.64}, "Te1": {"Vzz_1e21_V_per_m2": 35.1, "asymmetry": 0.99}, "Te2": {"Vzz_1e21_V_per_m2": 30.9, "asymmetry": 0.68}, "Te3": {"Vzz_1e21_V_per_m2": 30.5, "asymmetry": 0.58}}}, "ground_state": {"method": "r²SCAN+rVV10", "program": "dft", "energy_above_hull_meV_per_atom": 93, "magnetic_order": "none"}, "notes_on_the_results": {"notes": ["By Löwdin's projections, Ru's d orbitals hold 7.54 electrons, and dxy + dx²−y² − (dxz + dyz)/2 − dz² is −0.06, with z along the axis of Vzz. These counts move charge from anions to cations, so they compare only between sites with like neighbours, and to about 0.03 electron. A positive imbalance makes Vzz more positive, but uneven p orbitals, which aren't counted, often outweigh it.", "At Rh, Te1, Te2 and Te3, a coarser mesh of k-points may change the gradient by up to a quarter, or by 0.04 × 10²¹ V/m² where it is small.", "Where the asymmetry is near 1, Vzz's sign and axis say little."]}, "run_times": {"this_property": ["r²SCAN+rVV10 single point with electric field gradients, 2 runs (8 atoms): 30 s (10×10×10 k-mesh) and 57 s (2,028 k-points) on 16 vCPUs (AMD EPYC).", "r²SCAN+rVV10 single point (8 atoms, 8×8×8 k-mesh): 28 s on 16 vCPUs (AMD EPYC).", "Together these used 31 vCPU-minutes."]}}